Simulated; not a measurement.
{"formula": "Sr2Ca2Zn3Si5", "space_group": "P-6m2", "property": "Bader charges", "method": {"name": "r²SCAN, with Bader's analysis of the density", "program": "our DFT code", "known_error": "In our tests on over 100 crystals, our DFT code's and VASP's mean charges of an element differed by 0.01 e in the median, and by about 0.3 e at most, in perchlorates, where our DFT code's match a calculation with all the electrons."}, "notes": ["Sites are numbered by element in the order of the structure's list, and are given only where an element's atoms differ by 0.05 e or more.", "A Bader charge is not an oxidation state: in a salt it's usually smaller, and in an alloy it also counts how the atoms share the space.", "Our own script averages the atoms' charges, and gives any maximum of the density on a bond between two like atoms of a non-metal or metalloid to those atoms.", "Electrons between the atoms, as in an electride, count as an atom's unless the density has a maximum there."], "structure": {"cell": {"a": 4.187, "c": 17.548}, "sites": [["Sr", "2g", 0, 0, 0.3673], ["Ca", "2g", 0, 0, 0.1189], ["Zn", "1c", "1/3", "2/3", 0], ["Zn", "2i", "2/3", "1/3", 0.2375], ["Si", "1d", "1/3", "2/3", 0.5], ["Si", "1e", "2/3", "1/3", 0], ["Si", "1f", "2/3", "1/3", 0.5], ["Si", "2h", "1/3", "2/3", 0.2366]], "relaxed_in": "r²SCAN", "starting_structure": "a calculated one, made by putting other elements into a structure from the Materials Project or the Crystallography Open Database and relaxing it with the learned potential PET-OMat"}, "values": {"mean_charges_e": {"Sr": 1.36, "Ca": 1.42, "Zn": -0.26, "Si": -0.96}, "charges_of_unlike_sites_e": {"Si1": -0.67, "Si2": -1.17, "Si3": -0.69, "Si4": -1.12}, "mean_basin_volumes_Å3": {"Sr": 19.6, "Ca": 14.2, "Zn": 20.1, "Si": 27.7}}, "ground_state": {"method": "r²SCAN", "program": "our DFT code", "energy_above_hull_meV_per_atom": 34, "magnetic_order": "none"}, "run_times": {"this_property": ["Our DFT code, r²SCAN single point with Bader charges (12 atoms, 432 k-points): 30 s on 4 vCPUs (AMD EPYC)."]}}